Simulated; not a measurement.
{"formula": "K3LiMg2Cl8", "space_group": "P-3m1", "property": "electric field gradients and quadrupole couplings", "method": {"name": "r²SCAN+rVV10", "program": "dft", "known_error": "In our tests on 74 crystals, 83 quadrupole couplings of various elements lay typically 10% from the measured ones, and within 25% four times in five, though small ones can be far off."}, "notes": ["The gradients are for atoms at rest. Vzz is the tensor's principal value of largest size. A coupling is the size of eQVzz/h, for the isotope's tabulated quadrupole moment Q (Stone, IAEA, INDC(NDS)-0833, 2021). A site's number counts its element's sites in the structure's order.", "The remaining notes are on the crystal's structure and ground state.", "The gap of a halide in r²SCAN+rVV10 is typically 25 to 35% too narrow, by our tests."], "structure": {"cell": {"a": 7.001, "c": 8.806}, "sites": [["K", "1a", 0, 0, 0], ["K", "2d", "1/3", "2/3", 0.3909], ["Li", "1b", 0, 0, 0.5], ["Mg", "2d", "1/3", "2/3", 0.7989], ["Cl", "2d", "1/3", "2/3", 0.0567], ["Cl", "6i", 0.162, 0.838, 0.6805]], "relaxed_in": "r²SCAN+rVV10", "starting_structure": "a calculated one from the Alexandria database"}, "values": {"sites": {"K1": {"Vzz_1e21_V_per_m2": -1.42, "asymmetry": 0.0, "isotope": "39K", "quadrupole_coupling_size_MHz": 2.07, "highest_NQR_line_MHz": 1.04}, "K2": {"Vzz_1e21_V_per_m2": -1.5, "asymmetry": 0.0, "isotope": "39K", "quadrupole_coupling_size_MHz": 2.18, "highest_NQR_line_MHz": 1.09}, "Li": {"Vzz_1e21_V_per_m2": -0.019, "asymmetry": 0.0, "isotope": "7Li", "quadrupole_coupling_size_MHz": 0.019, "highest_NQR_line_MHz": 0.009}, "Mg": {"Vzz_1e21_V_per_m2": -1.27, "asymmetry": 0.0, "isotope": "25Mg", "quadrupole_coupling_size_MHz": 6.13, "highest_NQR_line_MHz": 1.84}, "Cl1": {"Vzz_1e21_V_per_m2": 4.98, "asymmetry": 0.0, "Vzz_axis": "along c (towards a neighbouring Mg)", "isotope": "35Cl", "quadrupole_coupling_size_MHz": 9.83, "highest_NQR_line_MHz": 4.91}, "Cl2": {"Vzz_1e21_V_per_m2": 5.06, "asymmetry": 0.18, "Vzz_axis": "towards a neighbouring Li", "isotope": "35Cl", "quadrupole_coupling_size_MHz": 9.99, "highest_NQR_line_MHz": 5.02}}}, "ground_state": {"method": "r²SCAN+rVV10", "program": "dft", "energy_above_hull_meV_per_atom": 78, "magnetic_order": "none"}, "notes_on_the_results": {"notes": ["By Löwdin's projections, Cl1's p orbital along the axis of Vzz holds 1.87 electrons, and the two across it 1.96 each on average; Cl2's p orbital along the axis of Vzz holds 1.88 electrons, and the two across it 1.95 each on average. These counts move charge from anions to cations, so they compare only between sites with like neighbours, and to about 0.03 electron. In our tests an imbalance of under 0.2 electron followed the gradient poorly."]}, "run_times": {"this_property": ["r²SCAN+rVV10 single point with electric field gradients (14 atoms, 135 k-points): 9 s on 4 vCPUs (AMD EPYC).", "r²SCAN+rVV10 single point (14 atoms, 135 k-points): 13 s on 4 vCPUs (AMD EPYC).", "Together these used 88 vCPU-seconds."]}}